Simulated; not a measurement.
{"formula": "CoPd2Au", "space_group": "P4/mmm", "property": "band gap", "method": {"name": "HSE06, without phonons or spin–orbit coupling", "program": "dft", "known_error": "In our tests HSE06 closed several narrow gaps, of up to 0.3 eV, and an optical one of 0.75 eV. A zero can also be false where the real crystal has a lower symmetry."}, "notes": ["The remaining notes are on the crystal's structure and ground state.", "r²SCAN puts the magnetic metals Cr, Fe and Co too low in energy beside many of their compounds, so one that has been made can seem unstable, most of all where that element is among its competing phases.", "r²SCAN can give a metal moments that are too large, or that the real one lacks, and can choose the wrong order."], "caution": "The crystal's structure or ground state is in some doubt; see the notes after the results.", "structure": {"cell": {"a": 2.758, "c": 7.742}, "sites": [["Co", "1a", 0, 0, 0], ["Pd", "2h", 0.5, 0.5, 0.2245], ["Au", "1b", 0, 0, 0.5]], "relaxed_in": "r²SCAN", "starting_structure": "a calculated one from the Alexandria database"}, "values": {"band_gap_eV": 0.0}, "ground_state": {"method": "r²SCAN", "program": "dft", "energy_above_hull_meV_per_atom": 33, "band_gap_eV": 0.0, "band_gap_with_spin_orbit_eV": 0.0, "magnetic_order": "ferromagnetic", "kind_of_order_is_decided_in_this_method": false}, "notes_on_the_results": {"notes": ["Neither spin has a gap at the Fermi level in HSE06.", "The remaining notes are on the crystal's structure and ground state.", "The magnetic order is undecided, since the lowest states are too close to rank with confidence."]}, "run_times": {"this_property": ["HSE06 single point with band energies (4 atoms, 288 k-points, bands at 11 k-points, spin-polarised): 33 s on 16 vCPUs (AMD EPYC).", "HSE06 single point (4 atoms, 288 k-points, spin-polarised): 72 s on 16 vCPUs (AMD EPYC).", "Together these used 28 vCPU-minutes."]}}